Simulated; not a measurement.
{"material": "amorphous SiO₂/largely crystalline HfO₂ with an oxide layer of 50% Ca and 50% U", "family": "dipole layers between amorphous silica and largely crystalline hafnia", "design": {"dopant": "U", "codopant": "Ca", "share": 50}, "added_cations_1e14_per_cm2": {"Ca": 3.63, "U": 3.63}, "method": "Learned potentials made this structure. NEP89 quenched the two films, and PET-MAD relaxed them, and then, with every mass set to 25 u, melted the middle of the stack at 5000 K, held it at 3200 K for 4.5 ps, cooled it to 1400 K in 9 ps and then to 100 K, and relaxed it. r²SCAN at 500 eV (PAW, Γ point, dipole correction) then relaxed it for up to 12 steps, towards 0.12 eV/Å. Atoms tagged 0 stayed where the potentials put them, and those tagged 2 moved as one body. The undoped stacks' and crystalline oxides' values were calculated beforehand in the DFT code, with the same PAW files. A threshold shift is the vacuum step of a blank, which is the same stack with a layer of HfO₂, less this stack's.", "check_against_measurements": "This method missed its check: for six elements, differences between mean shifts were 0.32 V off, where 0.25 was allowed and predicting no change gives 0.44. That supports a large change's direction, and not its size. The other quantities are unchecked. No measured shift was compared for Ca. No measured shift was compared for U.", "limits": "There is no silicon channel, gate metal or fixed charge, and the layer was put at the interface by hand. The potentials have no explicit long-range electrostatics. PET-MAD's energies favour large dipoles more than r²SCAN's do, so it probably exaggerates differences between layers. The slab's free faces can set its gap. The melt's height is fixed by an assumed volume for each oxide, which the added thickness mostly repeats.", "note": "This is one small glass. Its step scatters from glass to glass by 0.6 to 1.2 V, depending on the layer, so only the mean of many is a prediction. A state's shares are as the DFT code divides it among the atoms, and another division would give other shares.", "zero_of_the_shifts": "The blank only adds HfO₂ to HfO₂, which should shift nothing, yet its vacuum step lies 0.26 ± 0.05 V from that of the stack with no layer, for an unknown cause. So the zero of these shifts is unsure by about that much, and those from the blank were mostly more negative than the measured ones.", "threshold_shift_of_all_cells_V": {"mean": -0.321, "standard_error": 0.074, "cells": 124, "mean_from_the_stack_with_no_layer": -0.041}, "r2SCAN": {"vacuum_step_hafnia_less_silica_eV": -0.375, "slab_gap_eV": 2.055, "highest_filled_state_shares": {"O": 0.95, "Si": 0.0, "Hf": 0.04, "Ca": 0.0, "U": 0.01}, "lowest_empty_state_shares": {"O": 0.1, "Si": 0.0, "Hf": 0.0, "Ca": 0.0, "U": 0.89}, "threshold_shift_V": -1.252, "largest_force_left_eV_per_angstrom": 1.084, "dopants": {"Ca": {"effective_coordination_number": 5.23, "oxygen_bond_angstrom": 2.387, "share_of_its_oxygens_on_Si": 0.47, "share_of_its_oxygens_on_Hf": 0.12}, "U": {"effective_coordination_number": 3.95, "oxygen_bond_angstrom": 1.972, "share_of_its_oxygens_on_Si": 0.19, "share_of_its_oxygens_on_Hf": 0.25}}, "Si_O_Si_bridges": 45, "oxygens_on_one_Si": 6, "O_O_bonds": 0}, "structure_from_the_learned_potentials": {"cell_angstrom": [10.5, 10.5, 30.0], "elements": "O O O Si O Si Si Si O O O O O O Si O Si Si O O O O O O Si O Si O O Si Si Si O Si O O O Si Si O O O O O O O O Si O O O Si O Si O O O O O O Si O Si O Si O Si O Si O Si O O O O O O O Hf O O O O O O Hf Hf Hf O Hf O Hf O O Hf O O O O O O O O O O Hf O O Hf O O O O Hf O Hf Hf O O O O Hf O Hf O O Hf O O O Hf Hf O O Hf Hf Hf Hf O Hf Hf O O Hf Ca Ca O O O O O O O O O O O Ca U U Ca O O U U O O O", "tags": "101000111111111001111000110001010101111100111011101011100000001001110000112112112122122211111222121211211222112211112222212112211111212222212221111111111111111111111111", "positions_angstrom": [[6.483, 7.446, 11.498], [4.009, 0.845, 5.977], [1.449, 3.133, 12.339], [4.506, 9.771, 6.092], [3.148, 3.468, 6.445], [2.521, 4.906, 7.041], [3.2, 5.16, 9.991], [9.321, 2.919, 9.412], [4.776, 8.927, 12.558], [9.418, 5.497, 11.076], [8.735, 2.514, 14.578], [0.805, 0.665, 11.816], [1.69, 5.405, 10.509], [7.881, 3.986, 12.738], [4.997, 1.824, 12.677], [4.399, 2.02, 8.337], [7.486, 9.611, 6.284], [3.984, 2.198, 9.945], [1.15, 0.462, 14.616], [2.569, 1.544, 10.308], [7.352, 9.651, 12.429], [7.993, 0.663, 6.142], [10.472, 0.589, 6.527], [8.596, 8.468, 5.869], [6.11, 9.006, 11.645], [6.766, 5.231, 10.465], [9.773, 7.464, 6.425], [3.448, 8.718, 5.381], [9.188, 4.302, 8.555], [3.7, 9.61, 13.543], [3.411, 1.947, 7.04], [8.067, 4.578, 11.216], [0.634, 7.739, 5.536], [1.285, 2.084, 11.182], [2.069, 1.305, 7.698], [8.82, 1.208, 12.217], [2.186, 9.27, 12.974], [8.854, 10.079, 11.986], [0.41, 6.211, 11.22], [8.176, 3.133, 10.494], [2.666, 6.396, 6.333], [0.243, 10.16, 8.922], [9.053, 9.369, 10.501], [3.811, 3.741, 10.408], [0.792, 6.303, 12.766], [9.349, 5.873, 6.352], [5.858, 9.652, 10.151], [0.932, 10.311, 13.155], [0.402, 7.644, 10.419], [8.902, 1.745, 8.421], [5.046, 1.645, 11.054], [9.834, 4.478, 7.066], [4.229, 6.177, 10.735], [8.034, 2.326, 13.154], [0.254, 2.621, 10.032], [1.863, 9.152, 7.221], [10.144, 7.732, 8.002], [6.03, 9.548, 5.511], [9.42, 3.087, 6.261], [0.948, 4.583, 7.215], [9.185, 1.55, 6.82], [3.348, 5.159, 8.398], [5.793, 6.522, 10.387], [7.209, 9.273, 7.846], [2.166, 7.961, 6.107], [3.483, 1.036, 16.66], [10.17, 8.708, 9.435], [6.517, 1.753, 13.197], [1.078, 0.036, 7.582], [4.611, 9.432, 7.69], [5.838, 8.989, 8.644], [5.655, 7.423, 9.033], [0.69, 2.629, 18.988], [6.001, 2.87, 15.775], [1.726, 4.342, 24.567], [3.413, 2.572, 18.976], [0.606, 7.804, 20.998], [4.165, 0.833, 24.616], [9.978, 0.84, 19.122], [8.414, 0.757, 20.607], [1.761, 2.595, 22.61], [6.353, 6.402, 16.002], [1.725, 0.842, 24.563], [6.978, 7.836, 24.567], [0.62, 9.474, 19.092], [5.603, 4.336, 23.093], [0.354, 4.338, 23.091], [8.271, 6.085, 24.191], [0.634, 4.326, 20.933], [7.309, 2.589, 20.364], [8.982, 7.49, 15.905], [1.884, 6.05, 20.473], [5.879, 2.569, 18.976], [4.168, 4.335, 24.617], [5.602, 0.834, 23.094], [9.415, 0.838, 24.619], [2.44, 6.482, 15.366], [1.763, 9.586, 22.609], [8.402, 7.834, 20.75], [9.418, 4.337, 24.617], [8.681, 2.413, 18.815], [0.624, 0.857, 20.882], [9.734, 2.59, 22.801], [8.617, 9.486, 18.662], [5.845, 7.861, 20.95], [8.269, 9.585, 24.192], [9.739, 9.59, 22.803], [4.486, 2.585, 22.804], [7.263, 9.604, 20.461], [3.148, 4.373, 20.722], [7.013, 6.087, 22.608], [9.737, 6.087, 22.798], [3.262, 6.146, 18.955], [4.519, 4.374, 19.2], [5.865, 9.588, 18.986], [9.905, 4.176, 18.829], [8.268, 2.587, 24.194], [4.487, 9.584, 22.801], [7.014, 9.581, 22.61], [6.977, 4.339, 24.564], [1.727, 7.836, 24.561], [4.589, 0.893, 19.332], [1.764, 6.084, 22.605], [9.872, 7.873, 19.365], [3.185, 0.837, 20.793], [4.488, 6.084, 22.801], [0.352, 0.84, 23.094], [5.883, 0.836, 20.928], [0.353, 6.099, 19.023], [8.348, 4.505, 20.168], [2.02, 9.624, 20.534], [2.016, 2.643, 20.512], [9.419, 7.835, 24.614], [5.767, 6.134, 19.041], [0.354, 7.836, 23.089], [5.606, 7.834, 23.094], [3.018, 6.084, 24.189], [3.017, 2.586, 24.192], [4.167, 7.834, 24.618], [7.156, 6.116, 20.476], [3.019, 9.583, 24.191], [7.011, 2.585, 22.611], [6.974, 0.835, 24.564], [4.51, 7.835, 19.325], [2.537, 4.762, 13.18], [7.826, 4.384, 15.655], [4.317, 4.547, 17.089], [6.876, 9.39, 15.902], [4.302, 3.13, 13.281], [0.527, 0.771, 17.239], [5.898, 4.348, 20.918], [9.66, 4.2, 16.9], [4.598, 7.951, 17.259], [3.655, 9.08, 15.062], [1.15, 8.627, 16.474], [3.277, 9.723, 18.805], [2.38, 3.362, 15.297], [0.396, 7.511, 14.581], [2.182, 10.131, 16.611], [4.201, 3.073, 15.548], [0.168, 2.416, 15.652], [9.994, 9.459, 13.059], [4.098, 0.687, 13.469], [7.488, 8.096, 16.997], [4.294, 6.576, 15.886], [8.218, 6.814, 18.409], [4.478, 5.165, 14.544], [3.087, 7.899, 20.749]]}, "structure_after_r2SCAN": {"cell_angstrom": [10.5, 10.5, 30.0], "elements": "O O O Si O Si Si Si O O O O O O Si O Si Si O O O O O O Si O Si O O Si Si Si O Si O O O Si Si O O O O O O O O Si O O O Si O Si O O O O O O Si O Si O Si O Si O Si O Si O O O O O O O Hf O O O O O O Hf Hf Hf O Hf O Hf O O Hf O O O O O O O O O O Hf O O Hf O O O O Hf O Hf Hf O O O O Hf O Hf O O Hf O O O Hf Hf O O Hf Hf Hf Hf O Hf Hf O O Hf Ca Ca O O O O O O O O O O O Ca U U Ca O O U U O O O", "tags": "101000111111111001111000110001010101111100111011101011100000001001110000112112112122122211111222121211211222112211112222212112211111212222212221111111111111111111111111", "positions_angstrom": [[6.568, 7.368, 11.427], [4.009, 0.845, 5.977], [1.35, 2.996, 12.378], [4.506, 9.771, 6.092], [3.148, 3.468, 6.445], [2.521, 4.906, 7.041], [3.129, 5.253, 9.968], [9.379, 2.92, 9.394], [4.842, 8.534, 12.74], [9.363, 5.54, 11.115], [8.727, 2.517, 14.477], [0.731, 0.56, 11.537], [1.647, 5.532, 10.542], [7.781, 3.966, 12.707], [5.035, 1.818, 12.48], [4.399, 2.02, 8.337], [7.486, 9.611, 6.284], [3.998, 2.296, 9.913], [1.194, 0.399, 14.161], [2.665, 1.514, 10.356], [7.275, 9.642, 12.346], [7.993, 0.663, 6.142], [10.472, 0.589, 6.527], [8.596, 8.468, 5.869], [6.06, 8.887, 11.652], [6.738, 5.147, 10.382], [9.773, 7.464, 6.425], [3.448, 8.718, 5.381], [9.188, 4.302, 8.555], [3.632, 9.587, 13.216], [3.411, 1.947, 7.04], [8.042, 4.573, 11.203], [0.634, 7.739, 5.536], [1.293, 2.015, 11.12], [2.069, 1.305, 7.698], [8.772, 1.179, 12.147], [2.2, 9.124, 12.574], [8.765, 10.055, 11.855], [0.332, 6.286, 11.31], [8.281, 3.127, 10.516], [2.666, 6.396, 6.333], [0.243, 10.16, 8.922], [8.89, 9.384, 10.333], [3.574, 3.792, 10.442], [0.764, 6.236, 12.848], [9.349, 5.873, 6.352], [5.702, 9.591, 10.193], [0.89, 10.085, 12.805], [0.3, 7.701, 10.481], [8.902, 1.745, 8.421], [5.263, 1.988, 10.865], [9.834, 4.478, 7.066], [4.229, 6.193, 10.713], [7.979, 2.285, 13.089], [0.362, 2.668, 9.934], [1.863, 9.152, 7.221], [10.144, 7.732, 8.002], [6.03, 9.548, 5.511], [9.42, 3.087, 6.261], [0.948, 4.583, 7.215], [9.185, 1.55, 6.82], [3.348, 5.159, 8.398], [5.809, 6.469, 10.339], [7.209, 9.273, 7.846], [2.166, 7.961, 6.107], [3.43, 1.456, 16.075], [10.114, 8.722, 9.413], [6.476, 1.712, 13.155], [1.078, 0.036, 7.582], [4.611, 9.432, 7.69], [5.838, 8.989, 8.644], [5.655, 7.423, 9.033], [1.06, 3.276, 18.23], [5.932, 2.93, 15.54], [2.124, 5.023, 23.832], [3.799, 3.259, 18.118], [1.01, 8.48, 20.221], [4.563, 1.514, 23.882], [10.289, 1.535, 18.434], [8.776, 1.478, 19.911], [2.159, 3.276, 21.876], [6.809, 6.874, 15.138], [2.123, 1.523, 23.829], [7.376, 8.517, 23.833], [1.038, 10.218, 18.404], [6.001, 5.017, 22.359], [0.752, 5.02, 22.357], [8.669, 6.766, 23.457], [1.005, 4.995, 20.156], [7.689, 3.289, 19.68], [9.344, 8.288, 15.458], [2.267, 6.718, 19.736], [6.258, 3.24, 18.308], [4.566, 5.016, 23.883], [6.0, 1.515, 22.36], [9.814, 1.519, 23.885], [2.962, 6.865, 14.965], [2.161, 10.268, 21.875], [8.853, 8.54, 20.062], [9.816, 5.018, 23.882], [9.017, 3.131, 18.048], [1.013, 1.551, 20.173], [10.132, 3.271, 22.067], [9.0, 10.186, 18.01], [6.264, 8.569, 20.202], [8.667, 10.266, 23.458], [10.137, 10.271, 22.069], [4.884, 3.266, 22.069], [7.652, 10.284, 19.734], [3.518, 5.0, 20.031], [7.411, 6.768, 21.874], [10.135, 6.768, 22.063], [3.636, 6.788, 18.259], [4.95, 5.035, 18.596], [6.254, 10.26, 18.223], [10.284, 4.842, 18.128], [8.666, 3.268, 23.46], [4.886, 10.265, 22.067], [7.412, 10.262, 21.876], [7.375, 5.02, 23.83], [2.125, 8.517, 23.826], [4.989, 1.522, 18.564], [2.162, 6.765, 21.87], [10.272, 8.575, 18.592], [3.574, 1.515, 19.978], [4.886, 6.766, 22.066], [0.75, 1.521, 22.359], [6.246, 1.483, 20.18], [0.728, 6.771, 18.234], [8.75, 5.177, 19.478], [2.435, 10.262, 19.843], [2.383, 3.291, 19.742], [9.817, 8.516, 23.879], [6.151, 6.753, 18.42], [0.752, 8.517, 22.354], [6.004, 8.515, 22.36], [3.416, 6.765, 23.455], [3.416, 3.267, 23.458], [4.566, 8.515, 23.883], [7.608, 6.834, 19.758], [3.417, 10.264, 23.457], [7.409, 3.266, 21.877], [7.372, 1.516, 23.83], [4.894, 8.455, 18.598], [2.695, 4.79, 12.792], [7.861, 4.42, 15.417], [4.91, 5.23, 16.508], [7.154, 9.997, 15.195], [4.17, 2.937, 13.251], [0.629, 1.327, 16.52], [6.317, 4.991, 20.234], [9.962, 5.031, 16.17], [5.239, 8.381, 16.539], [3.58, 9.516, 14.813], [1.301, 8.786, 16.308], [3.672, 10.25, 18.12], [2.406, 4.026, 15.07], [0.598, 6.822, 15.116], [2.176, 10.436, 16.177], [4.196, 3.511, 15.396], [0.466, 2.588, 14.597], [9.934, 9.355, 12.782], [4.134, 0.491, 12.598], [7.738, 8.752, 16.341], [4.832, 6.975, 15.092], [8.535, 7.5, 17.823], [4.747, 5.308, 13.967], [3.5, 8.528, 20.072]]}, "run_times": ["melt and quench of 2 cells with the learned potential PET-MAD, 64 runs (168 atoms): 3,967 to 7,503 s each on 4 vCPUs (AMD EPYC).", "r²SCAN relaxation, 128 runs (168 atoms): 435 to 2,648 s each on 16 vCPUs (AMD EPYC, Intel Xeon).", "HSE06 single point, 4 runs (168 atoms): 721 to 2,052 s each on 16 vCPUs (AMD EPYC, Intel Xeon)."]}